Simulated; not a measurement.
{"formula": "BaFeBr4", "space_group": "I4_122", "property": "refractive index and optical absorption", "method": {"name": "r²SCAN+U+rVV10 by independent particles, moved to HSE06's gap, without excitons, local fields, phonons or spin–orbit coupling", "program": "dft", "known_error": "We have no test on magnets, and in our tests on 54 other crystals with direct gaps over 1.2 eV, it missed the refractive index measured below the gap by 3% on average."}, "notes": ["In a magnet one shift for all transitions is crude, and those within an ion's own shell, which colour many such crystals, are missing.", "The onsets share the error of HSE06's gap. In our tests on 44 magnetic insulators of 3d metals, HSE06 missed the measured gap, mostly an edge of absorption, by 0.7 eV on average, and was usually too wide.", "Coordinates of k are in the reciprocal axes of the conventional cell.", "The remaining notes are on the crystal's structure and ground state.", "In our tests on five chlorides and bromides, the gap in r²SCAN with a U was up to 1.5 eV too narrow.", "r²SCAN+U+rVV10 can choose the wrong magnetic order, or give one to a crystal that really has none.", "With a U, an order of the d orbitals can distort a crystal far more than it really does."], "values": {"refractive_index_at_long_wavelengths": 1.76, "electronic_permittivity": 3.09, "refractive_index_at_589_nm": 1.79, "refractive_index_at_589_nm_by_polarisation": {"across c": 1.78, "along c": 1.83}, "birefringence_at_long_wavelengths": 0.046, "birefringence_at_589_nm": 0.052, "abbe_number": 28, "onset_of_direct_absorption_at_1_per_μm_eV": 3.88, "onset_above_band_gap_eV": 0.34, "onset_of_direct_absorption_at_10_per_μm_eV": 4.81, "direct_absorption_at_589_nm_per_μm": 0, "efficiency_of_an_ideal_solar_cell_0.5_μm_thick_by_direct_absorption_percent": 0.2}, "structure": {"cell": {"a": 10.152, "c": 8.696}, "sites": [["Ba", "4a", 0, 0, 0], ["Fe", "4b", 0, 0, 0.5], ["Br", "16g", 0.0063, 0.1853, 0.3199]], "relaxed_in": "r²SCAN+U+rVV10 (U = 2.5 eV on Fe)", "starting_structure": "a calculated one from the Alexandria database"}, "ground_state": {"method": "r²SCAN+U+rVV10", "program": "dft", "energy_above_hull_meV_per_atom": 90, "magnetic_order": "antiferromagnetic"}, "notes_on_the_results": {"notes": ["Every transition is moved up by 0.68 eV, which makes the least direct gap 3.61 eV, as in HSE06. The band gap in HSE06 is 3.54 eV, and without phonons nothing is absorbed between the two.", "The transition across r²SCAN+U+rVV10's least direct gap, at a point near k = (0.49, 0.49, 0.44), is forbidden or nearly so: its Kane energy 2|p|²/m is under 0.01 eV. No transition at that point up to 3.0 eV higher has a mean Kane energy of 1 eV.", "The polarisations' onsets lie close together: their spread, from where one reaches 1 per μm to where all do, is 0.06 eV.", "Up to 11 eV, the mean ε₂, smoothed by 0.1 eV, has 5 peaks, of which the lowest in energy and the most prominent are 0.25 at 4.0 eV, 1.0 at 5.0 eV, 5.0 at 7.9 eV and 3.5 at 10.2 eV.", "The remaining notes are on the crystal's structure and ground state.", "The crystal's relaxation began in space group I4_1/amd with 12 atoms in the primitive cell, and didn't keep that symmetry."]}, "run_times": {"this_property": ["HSE06 single point with band energies (12 atoms, 3×3×3 k-mesh, bands at 4 k-points, spin-polarised): 46 s on 16 vCPUs (AMD EPYC).", "r²SCAN+U+rVV10 single point with independent-particle optics (12 atoms, 5×5×5 k-mesh, 150 bands, k·p interpolation between the k-points, spin-polarised): 51 s on 16 vCPUs (AMD EPYC).", "r²SCAN+U+rVV10 single point with independent-particle optics (12 atoms, 5×5×5 k-mesh, 1 k-point for the optics, 51 empty bands, spin-polarised): 39 s on 16 vCPUs (AMD EPYC).", "Together these used 36 vCPU-minutes."]}}